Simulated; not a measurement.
{"formula": "Sc2CF2", "space_group": "P-3m1", "property": "spin–orbit splittings at the band edges", "method": {"name": "r²SCAN with spin–orbit coupling", "program": "dft", "known_error": "In our tests on 11 semiconductors with no atom heavier than tellurium, r²SCAN's split-off energies were typically 5% under the measured ones (in Carrier and Wei, arXiv:cond-mat/0403409), while its gaps are usually too narrow, and its spin splittings have had only one test against measurement (Sakano et al., arXiv:1205.3005)."}, "notes": ["The bands, and so the gap, were made self-consistent with spin–orbit coupling, with no atom moved.", "The crystal has an inversion, which with time reversal keeps every level twofold, so no band's spins are split.", "The remaining notes are on the crystal's structure and ground state.", "The gap in r²SCAN+rVV10 is typically 20 to 30% too narrow, by our tests."], "values": {"r²SCAN_gap_without_the_coupling_eV": 1.25, "r²SCAN_gap_with_the_coupling_eV": 1.25, "valence_top_at": "Γ", "conduction_bottom_at": "M", "valence_spin_splitting_meV": 0, "valence_spin_splitting_coefficient_α_eV_Å": 0, "conduction_spin_splitting_meV": 0, "conduction_spin_splitting_coefficient_α_eV_Å": 0}, "structure": {"cell": {"a": 3.302, "c": 6.435}, "sites": [["Sc", "2d", "1/3", "2/3", 0.1954], ["C", "1a", 0, 0, 0], ["F", "2d", "1/3", "2/3", 0.6367]], "relaxed_in": "r²SCAN+rVV10", "starting_structure": "a calculated one from the Open Quantum Materials Database"}, "ground_state": {"method": "r²SCAN+rVV10", "program": "dft", "energy_above_hull_meV_per_atom": 0, "magnetic_order": "none"}, "notes_on_the_results": {"notes": ["Without the coupling, neither edge is a threefold level that lies clear of the other bands, so no split-off energy is given."]}, "run_times": {"this_property": ["r²SCAN single point, 2 runs (5 atoms): 3 s (726 k-points) and 4 s (196 k-points) on 4 vCPUs (AMD EPYC).", "r²SCAN single point with band energies, 2 runs (5 atoms, 196 k-points): 3 s (bands at 132 k-points) and 4 s (bands at 22 k-points) on 4 vCPUs (AMD EPYC).", "r²SCAN+SOC single point with band energies (5 atoms, 196 k-points, with a search for the band edges over many further k-points): 6 s on 4 vCPUs (AMD EPYC).", "Together these used 80 vCPU-seconds."]}}